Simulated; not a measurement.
{"material": "amorphous SiO₂/largely crystalline HfO₂ with an oxide layer of 75% Yb and 25% Mg", "family": "dipole layers between amorphous silica and largely crystalline hafnia", "design": {"dopant": "Mg", "codopant": "Yb", "share": 75}, "added_cations_1e14_per_cm2": {"Mg": 1.81, "Yb": 5.44}, "method": "Learned potentials made this structure. NEP89 quenched the two films, and PET-MAD relaxed them, and then, with every mass set to 25 u, melted the middle of the stack at 5000 K, held it at 3200 K for 4.5 ps, cooled it to 1400 K in 9 ps and then to 100 K, and relaxed it. r²SCAN in VASP at 420 eV (PAW, Γ point, dipole correction) then relaxed it for up to 12 steps, towards 0.12 eV/Å. Atoms tagged 0 stayed where the potentials put them, and those tagged 2 moved as one body. A threshold shift is the vacuum step of a blank, which is the same stack with a layer of HfO₂, less this stack's. The learned potential is poor for open 4f shells, so it melted Lu in place of Yb, and only the DFT relaxation tells the two apart. There Yb is trivalent, with its 4f electrons held in the core, so their levels are left out of the gap. Our DFT code has no PAW file of Eu, Gd or Yb with 4f in the core, so VASP calculated these cells. The undoped ones are our DFT code's.", "check_against_measurements": "This method missed its check: for six elements, differences between mean shifts were 0.32 V off, where 0.25 was allowed and predicting no change gives 0.44. That supports a large change's direction, and not its size. The other quantities are unchecked. No measured shift was compared for Yb.", "limits": "There is no silicon channel, gate metal or fixed charge, and the layer was put at the interface by hand. The potentials have no explicit long-range electrostatics. PET-MAD's energies favour large dipoles more than r²SCAN's do, so it probably exaggerates differences between layers. The slab's free faces can set its gap. The melt's height is fixed by an assumed volume for each oxide, which the added thickness mostly repeats.", "note": "This is one small glass. Its step scatters from glass to glass by 0.6 to 1.2 V, depending on the layer, so only the mean of many is a prediction. A state's shares are of its weight inside VASP's PAW spheres, and another division would give other shares.", "zero_of_the_shifts": "The blank only adds HfO₂ to HfO₂, which should shift nothing, yet its vacuum step lies 0.26 ± 0.05 V from that of the stack with no layer, for an unknown cause. So the zero of these shifts is unsure by about that much, and those from the blank were mostly more negative than the measured ones.", "threshold_shift_of_all_cells_V": {"mean": -0.277, "standard_error": 0.067, "cells": 126, "mean_from_the_stack_with_no_layer": -0.003}, "r2SCAN": {"vacuum_step_hafnia_less_silica_eV": -2.378, "slab_gap_eV": 3.146, "highest_filled_state_shares": {"O": 0.95, "Si": 0.0, "Hf": 0.0, "Mg": 0.0, "Yb": 0.04}, "lowest_empty_state_shares": {"O": 0.15, "Si": 0.0, "Hf": 0.85, "Mg": 0.0, "Yb": 0.0}, "threshold_shift_V": 0.834, "largest_force_left_eV_per_angstrom": 0.122, "dopants": {"Mg": {"effective_coordination_number": 3.73, "oxygen_bond_angstrom": 1.935, "share_of_its_oxygens_on_Si": 0.88, "share_of_its_oxygens_on_Hf": 0.12}, "Yb": {"effective_coordination_number": 4.94, "oxygen_bond_angstrom": 2.197, "share_of_its_oxygens_on_Si": 0.71, "share_of_its_oxygens_on_Hf": 0.38}}, "Si_O_Si_bridges": 37, "oxygens_on_one_Si": 22, "O_O_bonds": 0}, "structure_from_the_learned_potentials": {"cell_angstrom": [10.5, 10.5, 29.0], "elements": "O Si Si Si O O O Si O O O O O O O Si O O Si Si O O Si O O Si O O Si O Si O Si O Si O O O Si O O O O O Si Si O O O Si O O O O Si O O Si O O O O O Si O Si O Si Si Si O O O O O Hf O Hf O O Hf Hf Hf Hf Hf O O O Hf O O O O Hf O Hf O O O O O O O O O O O O O Hf O Hf Hf O Hf Hf O O O O Hf Hf O O O Hf O O Hf O Hf Hf Hf O O O Hf O O O O Hf O O O O Mg Yb Yb O O Yb O Yb O O O Yb Mg O O Yb O", "tags": "1110101001101010110001001000111010000111111011110110101010000101001110101111211111112121212222212212122212221221222111112111222111222211221221211111111111111111111", "positions_angstrom": [[1.535, 4.089, 15.063], [7.932, 9.254, 10.188], [2.403, 7.923, 13.711], [6.634, 8.382, 7.515], [6.902, 9.313, 14.42], [3.826, 2.789, 8.83], [6.47, 6.182, 11.122], [9.465, 2.589, 8.283], [0.504, 2.255, 7.819], [7.431, 3.48, 12.067], [1.007, 8.36, 13.157], [0.215, 10.23, 7.776], [2.914, 8.999, 14.903], [9.564, 5.928, 6.095], [7.327, 9.327, 11.752], [0.152, 10.073, 6.141], [0.779, 3.297, 11.448], [4.893, 3.98, 10.995], [8.408, 1.641, 5.846], [4.251, 2.934, 7.29], [5.741, 6.997, 7.517], [10.223, 0.121, 18.018], [5.97, 5.375, 7.438], [7.142, 5.053, 6.374], [5.624, 5.91, 16.41], [5.689, 0.572, 6.108], [8.088, 7.968, 6.972], [10.138, 7.206, 8.406], [0.033, 1.965, 10.889], [4.029, 6.251, 10.119], [5.461, 5.349, 10.25], [8.391, 1.663, 7.481], [4.513, 2.517, 10.27], [6.766, 9.087, 8.957], [2.854, 0.858, 6.154], [1.548, 0.157, 5.482], [4.211, 0.313, 5.438], [1.025, 0.978, 10.013], [10.423, 7.201, 9.978], [2.502, 6.51, 14.552], [3.284, 1.929, 11.128], [8.52, 0.178, 9.905], [3.346, 7.626, 12.366], [4.683, 4.481, 6.991], [0.568, 4.864, 11.802], [3.026, 10.209, 15.96], [9.232, 8.199, 10.485], [9.362, 2.571, 9.896], [3.076, 2.492, 6.229], [6.673, 4.826, 15.848], [2.053, 5.456, 11.763], [6.43, 4.784, 8.874], [10.105, 5.741, 10.74], [9.149, 4.119, 7.886], [1.946, 5.539, 15.692], [2.651, 0.53, 7.764], [1.52, 7.48, 10.277], [9.586, 7.378, 6.872], [9.504, 0.503, 5.447], [8.792, 3.213, 5.447], [6.974, 1.133, 5.257], [5.795, 1.611, 10.33], [6.045, 9.573, 6.602], [3.24, 1.205, 12.559], [5.433, 1.809, 7.145], [8.686, 4.574, 6.392], [9.185, 9.752, 13.668], [7.909, 8.785, 13.275], [2.8, 6.752, 11.096], [1.196, 0.878, 8.398], [0.468, 5.99, 16.297], [10.424, 8.464, 5.975], [8.121, 5.185, 16.625], [2.768, 5.479, 17.07], [8.265, 10.455, 19.617], [8.443, 6.735, 18.148], [10.238, 1.218, 21.927], [3.268, 3.562, 19.561], [8.509, 7.877, 20.004], [1.726, 4.948, 19.518], [1.392, 2.201, 14.445], [10.422, 3.814, 19.646], [10.228, 9.199, 19.546], [6.649, 9.182, 19.609], [6.738, 4.997, 23.316], [1.491, 2.44, 20.03], [4.989, 8.949, 23.68], [4.996, 2.587, 20.152], [4.989, 7.581, 22.21], [2.735, 9.982, 17.558], [3.233, 3.747, 21.73], [6.737, 6.465, 21.921], [10.241, 3.746, 21.733], [10.237, 4.996, 23.319], [3.236, 1.218, 21.925], [8.596, 1.434, 18.295], [4.985, 3.7, 23.681], [1.49, 8.946, 23.682], [6.925, 2.725, 18.19], [10.237, 6.466, 21.926], [1.373, 7.8, 20.001], [1.49, 3.699, 23.693], [1.487, 0.888, 23.743], [8.487, 0.892, 23.741], [3.47, 2.406, 13.698], [8.484, 6.144, 23.74], [6.745, 3.744, 21.733], [4.989, 0.89, 23.735], [7.005, 5.703, 19.082], [4.988, 2.331, 22.209], [6.745, 8.994, 21.727], [1.484, 1.144, 18.207], [1.487, 7.58, 22.207], [1.486, 6.142, 23.74], [8.488, 7.583, 22.208], [1.338, 6.519, 18.297], [7.232, 4.822, 14.299], [6.679, 1.386, 13.562], [8.564, 2.858, 20.054], [10.189, 7.911, 17.992], [10.238, 10.243, 23.313], [3.314, 9.152, 19.488], [1.596, 10.329, 19.742], [9.771, 1.213, 12.061], [3.239, 6.466, 21.925], [6.74, 10.246, 23.312], [10.24, 8.995, 21.726], [4.493, 0.347, 15.754], [6.562, 3.88, 19.695], [4.699, 4.896, 19.154], [1.487, 2.333, 22.216], [8.49, 2.335, 22.214], [3.237, 10.242, 23.312], [8.493, 3.7, 23.691], [9.888, 5.521, 18.855], [10.348, 2.635, 18.0], [3.236, 4.995, 23.317], [6.741, 1.217, 21.922], [1.831, 0.907, 15.885], [4.989, 6.143, 23.743], [8.491, 8.949, 23.683], [5.083, 6.596, 18.182], [3.237, 8.994, 21.725], [5.034, 10.267, 19.081], [5.035, 7.83, 20.074], [5.906, 3.352, 15.803], [0.235, 9.988, 12.582], [8.275, 0.762, 14.784], [8.093, 5.513, 12.2], [1.656, 0.865, 12.942], [6.729, 7.997, 17.971], [9.685, 4.554, 15.159], [8.272, 7.256, 13.288], [5.351, 1.68, 17.196], [3.26, 2.295, 17.996], [10.159, 4.946, 13.136], [9.906, 2.377, 14.885], [5.833, 3.279, 13.428], [5.389, 10.329, 14.026], [3.266, 7.563, 18.25], [7.516, 0.762, 16.776], [7.584, 1.457, 11.348], [4.144, 10.44, 12.664]]}, "structure_after_r2SCAN": {"cell_angstrom": [10.5, 10.5, 29.0], "elements": "O Si Si Si O O O Si O O O O O O O Si O O Si Si O O Si O O Si O O Si O Si O Si O Si O O O Si O O O O O Si Si O O O Si O O O O Si O O Si O O O O O Si O Si O Si Si Si O O O O O Hf O Hf O O Hf Hf Hf Hf Hf O O O Hf O O O O Hf O Hf O O O O O O O O O O O O O Hf O Hf Hf O Hf Hf O O O O Hf Hf O O O Hf O O Hf O Hf Hf Hf O O O Hf O O O O Hf O O O O Mg Yb Yb O O Yb O Yb O O O Yb Mg O O Yb O", "tags": "1110101001101010110001001000111010000111111011110110101010000101001110101111211111112121212222212212122212221221222111112111222111222211221221211111111111111111111", "positions_angstrom": [[1.72, 4.092, 14.863], [7.926, 9.158, 10.207], [2.61, 7.969, 13.61], [6.634, 8.382, 7.515], [7.112, 9.316, 14.401], [3.826, 2.789, 8.83], [6.498, 6.148, 11.15], [9.465, 2.589, 8.283], [0.504, 2.255, 7.819], [7.476, 3.513, 11.92], [1.222, 8.481, 13.11], [0.215, 10.23, 7.776], [3.21, 8.962, 14.835], [9.564, 5.928, 6.095], [7.28, 9.148, 11.746], [0.152, 10.073, 6.141], [0.942, 3.308, 11.203], [4.925, 3.955, 10.99], [8.408, 1.641, 5.846], [4.251, 2.934, 7.29], [5.741, 6.997, 7.517], [10.724, 0.034, 17.993], [5.97, 5.375, 7.438], [7.142, 5.053, 6.374], [5.968, 5.861, 16.331], [5.689, 0.572, 6.108], [8.088, 7.968, 6.972], [10.138, 7.206, 8.406], [0.092, 1.98, 10.87], [4.086, 6.218, 10.033], [5.502, 5.325, 10.248], [8.391, 1.663, 7.481], [4.551, 2.506, 10.243], [6.766, 9.087, 8.957], [2.854, 0.858, 6.154], [1.548, 0.157, 5.482], [4.211, 0.313, 5.438], [1.023, 0.917, 10.021], [10.471, 7.184, 9.953], [2.631, 6.537, 14.415], [3.349, 1.868, 11.099], [8.609, 0.058, 9.998], [3.5, 7.628, 12.249], [4.683, 4.481, 6.991], [0.704, 4.825, 11.678], [3.406, 10.144, 15.899], [9.208, 8.065, 10.507], [9.361, 2.517, 9.895], [3.076, 2.492, 6.229], [6.988, 4.743, 15.782], [2.158, 5.476, 11.715], [6.43, 4.784, 8.874], [10.211, 5.693, 10.651], [9.149, 4.119, 7.886], [2.083, 5.54, 15.524], [2.651, 0.53, 7.764], [1.569, 7.491, 10.239], [9.586, 7.378, 6.872], [9.504, 0.503, 5.447], [8.792, 3.213, 5.447], [6.974, 1.133, 5.257], [5.848, 1.611, 10.27], [6.045, 9.573, 6.602], [3.374, 1.155, 12.527], [5.433, 1.809, 7.145], [8.686, 4.574, 6.392], [9.316, 9.656, 13.416], [8.014, 8.682, 13.217], [2.885, 6.764, 11.012], [1.196, 0.878, 8.398], [0.616, 5.94, 16.171], [10.424, 8.464, 5.975], [8.437, 5.092, 16.56], [2.959, 5.424, 16.865], [8.723, 10.39, 19.479], [8.963, 6.626, 18.014], [10.757, 1.15, 21.817], [3.776, 3.479, 19.466], [9.021, 7.798, 19.913], [2.224, 4.836, 19.404], [1.678, 2.147, 14.506], [10.926, 3.713, 19.542], [10.731, 9.106, 19.463], [7.169, 9.091, 19.504], [7.257, 4.929, 23.206], [1.999, 2.355, 19.954], [5.508, 8.881, 23.57], [5.507, 2.52, 20.063], [5.508, 7.513, 22.1], [3.184, 9.843, 17.496], [3.752, 3.679, 21.62], [7.256, 6.397, 21.811], [10.76, 3.678, 21.623], [10.756, 4.928, 23.209], [3.754, 1.15, 21.815], [9.09, 1.348, 18.143], [5.504, 3.632, 23.571], [2.009, 8.878, 23.572], [7.414, 2.614, 18.101], [10.756, 6.398, 21.816], [1.89, 7.71, 19.916], [2.009, 3.631, 23.583], [2.006, 0.821, 23.632], [9.006, 0.824, 23.631], [3.7, 2.335, 13.666], [9.003, 6.076, 23.63], [7.264, 3.677, 21.623], [5.508, 0.822, 23.624], [7.522, 5.627, 19.014], [5.507, 2.263, 22.099], [7.264, 8.926, 21.617], [1.976, 1.046, 18.167], [2.006, 7.513, 22.097], [2.005, 6.074, 23.63], [9.007, 7.515, 22.098], [1.785, 6.416, 18.214], [7.53, 4.704, 14.235], [6.864, 1.385, 13.432], [9.074, 2.764, 19.948], [10.694, 7.826, 17.932], [10.756, 10.175, 23.203], [3.801, 9.026, 19.376], [2.112, 10.223, 19.685], [9.853, 1.322, 12.114], [3.758, 6.398, 21.815], [7.259, 10.178, 23.202], [10.759, 8.927, 21.616], [4.858, 0.303, 15.665], [7.069, 3.79, 19.581], [5.214, 4.769, 18.972], [2.006, 2.266, 22.106], [9.008, 2.267, 22.104], [3.756, 10.174, 23.202], [9.012, 3.632, 23.581], [10.372, 5.424, 18.788], [10.862, 2.536, 17.912], [3.755, 4.927, 23.207], [7.26, 1.149, 21.812], [2.221, 0.856, 15.915], [5.508, 6.075, 23.633], [9.01, 8.881, 23.573], [5.638, 6.535, 18.14], [3.756, 8.926, 21.615], [5.533, 10.139, 18.958], [5.564, 7.75, 19.994], [6.215, 3.278, 15.775], [0.395, 10.031, 12.438], [8.542, 0.717, 14.56], [8.231, 5.504, 12.085], [1.783, 0.894, 12.963], [7.276, 7.897, 17.879], [9.897, 4.466, 15.008], [8.364, 7.151, 13.324], [5.813, 1.557, 17.118], [3.751, 2.179, 17.947], [10.276, 4.837, 12.994], [10.194, 2.287, 14.89], [5.988, 3.28, 13.355], [5.627, 10.313, 13.858], [3.783, 7.39, 18.208], [8.002, 0.709, 16.633], [7.661, 1.494, 11.248], [4.247, 10.368, 12.62]]}, "run_times": ["melt and quench of 2 cells with the learned potential PET-MAD, 64 runs (163 atoms): 2,110 to 5,695 s each on 4 vCPUs (AMD EPYC, Intel Xeon).", "r²SCAN relaxation in VASP, 128 runs (163 atoms): 940 to 15,876 s each on 16 vCPUs (AMD EPYC, Intel Xeon).", "HSE06 single point in VASP, 4 runs (163 atoms): 1,570 to 2,206 s each on 16 vCPUs (AMD EPYC)."]}